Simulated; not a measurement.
{"formula": "V4Rh5In", "space_group": "P4/mmm", "property": "magnetic moments under pressure", "method": {"name": "r²SCAN, from cells of slightly less and more volume with the shape and atoms relaxed, at 0 K", "program": "dft", "known_error": "In our tests of r²SCAN on three strongly magnetic metals, the net moment's fall with pressure was within 12% of the measured one in two of them, but three times too small in YFe₂, and in 29 crystals whose d ln m/d ln V was 1 or more, another meta-GGA found no magnetic order in half, and typically differed by a factor of two in the rest."}, "notes": ["The remaining notes are on the crystal's structure and ground state.", "r²SCAN can give a metal moments that are too large, or that the real one lacks, and can choose the wrong order."], "caution": "The crystal's structure or ground state is in some doubt; see the notes after the results.", "values": {"log_moment_slope_with_log_volume": 2.51, "hydrostatic_bulk_modulus_GPa": 213}, "structure": {"cell": {"a": 2.815, "c": 17.939}, "sites": [["V", "2g", 0, 0, 0.0983], ["V", "2g", 0, 0, 0.2947], ["Rh", "1c", 0.5, 0.5, 0], ["Rh", "2h", 0.5, 0.5, 0.1948], ["Rh", "2h", 0.5, 0.5, 0.3859], ["In", "1b", 0, 0, 0.5]], "relaxed_in": "r²SCAN", "starting_structure": "a calculated one from the Alexandria database"}, "ground_state": {"method": "r²SCAN", "program": "dft", "energy_above_hull_meV_per_atom": 49, "magnetic_order": "antiferromagnetic", "kind_of_order_is_decided_in_this_method": false}, "notes_on_the_results": {"notes": ["With 2% less and more volume (steps of 0.02 in ln V), and the shape and atoms relaxed, in the same magnetic order, the pressure changes by +4.45 and −4.06 GPa, which is a bulk modulus of 213 GPa. Each 1% of volume changes a by 0.34% and c by 0.32%.", "The integral of the spin density's size, which is 0.51 μB per atom, changes by −5.25% when squeezed and by +4.79% when stretched, so d ln m/d ln V is 2.51.", "The remaining notes are on the crystal's structure and ground state.", "The magnetic order is undecided, since the lowest states are too close to rank with confidence."]}, "run_times": {"this_property": ["r²SCAN relaxation in a fixed cell, 5 runs (10 atoms, 676 k-points, spin-polarised): from 54 s (1 step) to 83 s (4 steps) on 16 vCPUs (Intel Xeon), summing to 6.1 min."]}}